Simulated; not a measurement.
{"formula": "Rb2SnTe2S", "space_group": "P-1", "property": "relaxed structure and formation energy", "method": {"name": "r²SCAN+rVV10", "program": "dft"}, "notes": ["The values with spin–orbit coupling rest on a further run, with no atom moved. All the others leave it out.", "The hull is built from a list of measured and predicted phases of these elements, in the same method. Most of those were relaxed by a learned potential and then loosely by DFT, which in a few left the potential's cell as it was.", "A label such as Rb1 counts that element's sites, in the structure's order.", "The formation energy is relative to bcc Rb, grey Sn, trigonal Te and orthorhombic S₈.", "Our list of phases has no other structure of this formula, so none was compared.", "The gap in r²SCAN+rVV10 is typically 20 to 30% too narrow, by our tests."], "structure": {"cell": {"a": 7.358, "b": 8.203, "c": 9.031, "alpha": 77.39, "beta": 71.83, "gamma": 68.34}, "sites": [["Rb", "2i", 0.094, 0.1778, 0.1522], ["Rb", "2i", 0.3327, 0.5718, 0.3286], ["Sn", "2i", 0.3711, 0.0506, 0.6851], ["Te", "2i", 0.1554, 0.3857, 0.737], ["Te", "2i", 0.3879, 0.7905, 0.9242], ["S", "2i", 0.2837, 0.9598, 0.4766]], "relaxed_in": "r²SCAN+rVV10", "before_relaxation": {"source": "a calculated one from the Open Quantum Materials Database", "space_group": "P-1", "cell": {"a": 7.536, "b": 8.352, "c": 9.268, "alpha": 77.61, "beta": 73.49, "gamma": 68.34}, "sites": [["Rb", "2i", 0.1096, 0.1862, 0.133], ["Rb", "2i", 0.3311, 0.5707, 0.3241], ["Sn", "2i", 0.3685, 0.0508, 0.6783], ["Te", "2i", 0.1658, 0.3871, 0.7253], ["Te", "2i", 0.3763, 0.7949, 0.9166], ["S", "2i", 0.2904, 0.9659, 0.4652]]}}, "values": {"formation_energy_eV_per_atom": -0.921, "energy_above_hull_meV_per_atom": 17, "cohesive_energy_eV_per_atom": 3.12, "band_gap_eV": 1.88, "gap_is_direct": false, "least_direct_gap_eV": 1.99, "density_g_per_cm3": 4.01, "volume_Å3_per_atom": 39.84, "magnetic_order": "none", "formation_energy_with_spin_orbit_eV_per_atom": -0.918, "band_gap_with_spin_orbit_eV": 1.79, "least_direct_gap_with_spin_orbit_eV": 1.89, "dimensions_of_bonding": 3, "is_polar": false, "nearest_neighbours_Å": {"Sn–S": 2.48, "Sn–Te": 2.68, "Rb–S": 3.49}, "neighbours": {"Rb1": "2 S at 3.49 and 3.88 Å and 5 Te at 3.57 to 3.75 Å", "Rb2": "1 S at 3.57 Å and 5 Te at 3.67 to 3.76 Å", "Sn": "2 S at 2.48 and 2.50 Å and 2 Te at 2.68 Å [SnS₂Te₂ tetrahedron, angles 94 to 121°]", "Te1": "1 Sn at 2.68 Å and 5 Rb at 3.57 to 3.76 Å", "Te2": "1 Sn at 2.68 Å and 5 Rb at 3.67 to 3.75 Å", "S": "2 Sn at 2.48 and 2.50 Å (86° apart) and 3 Rb (1 at 3.49, 1 at 3.57 and 1 at 3.88 Å)"}, "shortest_distances_of_other_pairs_Å": {"Sn–Sn": 3.4}, "lowest_mixture_of_other_formulas": [{"formula": "Rb2SnTe3", "space_group": "Cmce", "share_of_atoms": 0.667, "formation_energy_eV_per_atom": -0.848, "structure_is_by_analogy": true}, {"formula": "Rb2SnS3", "space_group": "P-1", "share_of_atoms": 0.333, "formation_energy_eV_per_atom": -1.118, "structure_is_by_analogy": true}], "energy_above_that_mixture_meV_per_atom": 17}, "notes_on_the_results": {"notes": ["DFT reaches this structure both by itself and after a learned potential has taken the relaxation's first steps. No distortion of lower symmetry was looked for, except any that an order of spins or orbitals brings, so the crystal may be unstable against one.", "Through its 2 Te and 2 S, Sn shares an edge with 1 Sn. That count leaves out Rb.", "No moments survive from a start with parallel spins.", "The band gap is indirect, from the zone-boundary point k = (0, 0, 0.5) to Γ. The least direct gap lies at the zone-boundary point k = (0, 0.5, 0). Here k is in the reciprocal axes of the conventional cell."], "on_the_method": {"known_error": "On compounds with a large volume per atom in our tests, it missed measured formation enthalpies by 0.06 eV per atom and volumes by 1.7% on average. Its competing phases and elements may have used any of our builds. Put on one zero, their energies agreed within 0.13 meV per atom in nine of ten, but about one magnetic run in fifty ended in another state."}}, "run_times": {"relaxation_and_ground_state": ["The learned potential PET-MAD, first guess at the structure, which DFT may not use (12 atoms): 11 s on 4 vCPUs (AMD EPYC).", "r²SCAN+rVV10 single point, 2 runs (12 atoms, 3×3×3 k-mesh, spin-polarised): 6 to 16 s each on 16 vCPUs.", "r²SCAN+rVV10 single point (12 atoms, 18 k-points): 15 s on 4 vCPUs (Intel Xeon).", "r²SCAN+rVV10 relaxation, 3 runs (12 atoms): from 14 s (18 k-points, 6 steps) to 26 s (80 k-points, 2 steps) on 16 vCPUs (Intel Xeon), summing to 63 s.", "r²SCAN+rVV10 single point with band energies, 2 runs (12 atoms, 3×3×3 k-mesh): 22 s (bands at 92 k-points) and 22 s (bands at 37 k-points) on 16 vCPUs (Intel Xeon).", "r²SCAN+rVV10+SOC single point with band energies (12 atoms, 18 k-points, bands at 12 k-points): 10 s on 16 vCPUs (AMD EPYC).", "Together these used 39 vCPU-minutes."]}}